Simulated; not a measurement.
{"formula": "AgMgF3", "space_group": "R-3c", "property": "refractive index and optical absorption", "method": {"name": "r²SCAN by independent particles, moved to HSE06's gap, without excitons, local fields, phonons or spin–orbit coupling", "program": "dft", "known_error": "In our tests on 54 crystals with direct gaps over 1.2 eV, it missed the refractive index measured below the gap by 3% on average, while Abbe numbers were about a quarter too high, and absorption near the edge was often only half the measured."}, "notes": ["The onsets rest on HSE06's gap, which is too narrow in such halides, and leave out excitons, which lower a real edge and so take back part of that error. In our tests on five, that gap lay from 1.5 eV under the measured edge of absorption to 0.3 above it.", "The remaining notes are on the crystal's structure and ground state.", "r²SCAN puts Cu's and Ag's filled d levels too high, so such a compound's gap is typically 1 to 2 eV too narrow, and can close."], "caution": "Some of these results are doubtful; see the notes after them.", "values": {"refractive_index_at_long_wavelengths": 1.57, "electronic_permittivity": 2.46, "refractive_index_at_589_nm": 1.58, "birefringence_at_long_wavelengths": 0.003, "birefringence_at_589_nm": 0.003, "abbe_number": 65, "onset_of_direct_absorption_at_1_per_μm_eV": 5.08, "onset_above_band_gap_eV": 0.8, "onset_of_direct_absorption_at_10_per_μm_eV": 7.01, "direct_absorption_at_589_nm_per_μm": 0, "efficiency_of_an_ideal_solar_cell_0.5_μm_thick_by_direct_absorption_percent": 0.0}, "structure": {"cell": {"a": 5.527, "c": 13.507}, "sites": [["Ag", "6a", 0, 0, 0.25], ["Mg", "6b", 0, 0, 0], ["F", "18e", 0.4398, 0, 0.25]], "relaxed_in": "r²SCAN", "starting_structure": "a calculated one from the Materials Project"}, "ground_state": {"method": "r²SCAN", "program": "dft", "energy_above_hull_meV_per_atom": 0, "magnetic_order": "none"}, "notes_on_the_results": {"notes": ["Every transition is moved up by 1.55 eV, which makes the least direct gap 4.70 eV, as in HSE06. The band gap in HSE06 is 4.28 eV, and without phonons nothing is absorbed between the two.", "The transition across r²SCAN's least direct gap, at Γ, is weak: its Kane energy 2|p|²/m is 0.07 eV, as a mean over polarisations (0.10 across c and 0.00 along c). That is summed over the 4 transitions within about 0.03 eV of the lowest. The first transition at that point whose mean Kane energy is 1 eV or more lies 2.04 eV higher.", "Direct absorption that is under 1 per μm, but can still matter in a thick piece, begins at the least direct gap of 4.70 eV.", "The polarisations' onsets lie close together: their spread, from where one reaches 1 per μm to where all do, is 0.03 eV.", "Up to 12 eV, the mean ε₂, smoothed, has peaks of 0.96 at 7.8 eV and 2.1 at 11.2 eV.", "Spin–orbit coupling, which is left out, narrows the least direct gap by 0.20 eV, and may move the onsets by as much.", "The remaining notes are on the crystal's structure and ground state.", "Learned potentials relaxed some other structures of this formula and put them higher, and DFT didn't calculate them, so one may still be lower."]}, "run_times": {"this_property": ["HSE06 single point with band energies (10 atoms, 4×4×4 k-mesh, bands at 1 k-point): 11 s on 16 vCPUs (Intel Xeon).", "r²SCAN single point with independent-particle optics, 2 runs (10 atoms, 5×5×5 k-mesh): 7 s (1 k-point for the optics, 16 empty bands) and 66 s (28 empty bands) on 4 vCPUs (AMD EPYC).", "Together these used 7.8 vCPU-minutes."]}}